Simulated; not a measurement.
{"formula": "CaAgAu2Al2", "space_group": "P-3m1", "property": "relaxed structure and formation energy", "method": {"name": "r²SCAN", "program": "our DFT code", "known_error": "On alloys and other crystals with few anions or none in our tests, it missed measured formation enthalpies by 0.05 eV per atom and volumes by 1.5% on average. Its competing phases and elements may have used any of our builds. Put on one zero, their energies agreed within 0.13 meV per atom in nine of ten, but about one magnetic run in fifty ended in another state."}, "notes": ["A learned potential took the relaxation's first steps, and DFT finished it. No distortion of lower symmetry was looked for, except any that an order of spins or orbitals brings, so the crystal may be unstable against one.", "The values with spin–orbit coupling rest on a further run, with no atom moved. All the others leave it out. In our tests on six compounds, our DFT code and VASP differed by 0.01 eV per atom on average in the coupling's effect on the formation energy.", "The hull is built from a list of measured and predicted phases of these elements, in the same method. Most of those were relaxed by a learned potential and then loosely by DFT, which in a few left the potential's cell as it was.", "In our tests the cohesive energies of 22 transition metals missed by 0.4 eV per atom on average, and a compound carries its elements' errors in proportion.", "The states at the Fermi level are averaged over about 0.1 eV.", "The formation energy is relative to fcc Ca, fcc Ag, fcc Au and fcc Al.", "Our list of phases has no other structure of this formula, so none was compared."], "structure": {"cell": {"a": 4.42, "c": 6.991}, "sites": [["Ca", "1a", 0, 0, 0], ["Ag", "1b", 0, 0, 0.5], ["Au", "2d", "1/3", "2/3", 0.2824], ["Al", "2d", "1/3", "2/3", 0.6748]], "relaxed_in": "r²SCAN", "before_relaxation": {"source": "a calculated one from the Alexandria database", "space_group": "P-3m1", "cell": {"a": 4.507, "c": 6.761}, "sites": [["Ca", "1a", 0, 0, 0], ["Ag", "1b", 0, 0, 0.5], ["Au", "2d", "1/3", "2/3", 0.2736], ["Al", "2d", "1/3", "2/3", 0.6791]]}}, "values": {"formation_energy_eV_per_atom": -0.544, "energy_above_hull_meV_per_atom": 30, "cohesive_energy_eV_per_atom": 3.71, "band_gap_eV": 0.0, "states_at_fermi_level_per_eV_per_atom": 0.34, "unenhanced_sommerfeld_coefficient_mJ_per_K2_per_mol_of_atoms": 0.8, "density_g_per_cm3": 8.36, "volume_Å3_per_atom": 19.72, "magnetic_order": "none", "formation_energy_with_spin_orbit_eV_per_atom": -0.565, "band_gap_with_spin_orbit_eV": 0.0, "states_at_fermi_level_with_spin_orbit_per_eV_per_atom": 0.34, "dimensions_of_bonding": 3, "is_polar": false, "nearest_neighbours_Å": {"Au–Al": 2.57, "Ag–Al": 2.83, "Ca–Au": 3.23}, "neighbours": {"Ca": "6 Au at 3.23 Å, 6 Al at 3.42 Å and 2 Ag at 3.50 Å", "Ag": "6 Al at 2.83 Å, 6 Au at 2.97 Å and 2 Ca at 3.50 Å", "Au": "4 Al (3 at 2.57 and 1 at 2.74 Å), 3 Ag at 2.97 Å and 3 Ca at 3.23 Å", "Al": "4 Au (3 at 2.57 and 1 at 2.74 Å), 3 Ag at 2.83 Å and 3 Ca at 3.42 Å"}, "shortest_distances_of_other_pairs_Å": {"Al–Al": 3.53, "Au–Au": 3.97}, "lowest_mixture_of_other_formulas": [{"formula": "CaAu2Al2", "space_group": "P4/nmm", "share_of_atoms": 0.833, "formation_energy_eV_per_atom": -0.689, "structure_is_by_analogy": true}, {"formula": "Ag", "share_of_atoms": 0.167}], "energy_above_that_mixture_meV_per_atom": 30}, "notes_on_the_results": {"notes": ["No lower state came from starting with parallel spins."]}, "run_times": {"relaxation_and_ground_state": ["The learned potential PET-MAD, first guess at the structure, which DFT may not use (6 atoms): 12 s on 4 vCPUs (Intel Xeon).", "Our DFT code, r²SCAN single point, 5 runs (6 atoms): from 6 s (320 k-points, light settings) to 10 s (847 k-points) on 4 vCPUs (AMD EPYC), summing to 40 s.", "Our DFT code, r²SCAN relaxation (6 atoms, 450 k-points, 6 steps): 19 s on 4 vCPUs (AMD EPYC).", "Our DFT code, r²SCAN relaxation (6 atoms, 847 k-points, 4 steps): 13 s on 16 vCPUs (AMD EPYC).", "Our DFT code, r²SCAN single point with band energies (6 atoms, 450 k-points, bands at 254 k-points): 16 s on 4 vCPUs (AMD EPYC).", "Our DFT code, r²SCAN single point with density of states (6 atoms, 240 k-points, 1,920-point k-mesh for the density of states): 9 s on 4 vCPUs (AMD EPYC).", "Our DFT code, r²SCAN+SOC single point with density of states (6 atoms, 240 k-points, 1,920-point k-mesh for the density of states): 18 s on 16 vCPUs (AMD EPYC).", "Together these used 15 vCPU-minutes."]}}